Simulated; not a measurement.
{"material": "amorphous Al₇₇Ge₁₃B₁₀ oxide", "nominal_atomic_percent": {"Al": 30.02, "B": 3.9, "Ge": 5.07, "O": 61.01}, "how_its_cells_were_made": "The learned potential PET-MAD-S 1.6 cooled 6 melts of about 100 atoms (starting temperature 3100 to 3500 K) at 84 to 98 K/ps, with its pressure corrected to DFT's, to 45% of their starting temperature, and then to 300 K in a few ps. VASP, in r²SCAN+rVV10 without spin, then relaxed each glass's atoms and volume at 0 K. Springs kept the hot anions from pairing. So fast a quench leaves more disorder than a real glass has, and the composition may really crystallise or unmix.", "cell": "Number 3 of 6. One cell's values scatter about the glass's.", "atoms_in_the_cell": {"Al": 30, "B": 4, "Ge": 5, "O": 61}, "structure": {"method": "A learned potential's quench, last relaxed in r²SCAN+rVV10 by our DFT code.", "cubic_cell_side_angstrom": 10.147, "positions_angstrom": {"Al": [[2.76, 7.86, 1.61], [5.54, 0.84, 9.34], [1.39, 8.48, 6.48], [6.65, 2.14, 3.18], [4.31, 7.18, 9.42], [7.11, 8.61, 10.11], [0.34, 1.06, 6.36], [9.6, 7.81, 1.62], [10.0, 8.4, 4.44], [2.93, 3.33, 6.41], [2.89, 5.19, 3.89], [5.85, 4.3, 10.09], [6.32, 4.51, 5.41], [9.01, 1.88, 1.81], [9.2, 4.18, 9.54], [8.09, 0.21, 7.7], [4.21, 9.0, 6.84], [0.22, 1.6, 9.4], [5.21, 6.06, 2.31], [3.74, 3.36, 2.1], [9.1, 5.29, 5.33], [0.95, 5.37, 7.79], [6.69, 7.6, 7.33], [0.54, 3.26, 4.3], [2.95, 1.02, 7.9], [1.31, 0.71, 2.25], [8.29, 4.87, 2.51], [5.51, 8.77, 4.43], [3.28, 4.19, 9.1], [7.51, 7.09, 3.82]], "B": [[2.93, 7.47, 4.6], [7.42, 2.73, 9.16], [1.86, 9.3, 9.5], [7.38, 9.59, 2.73]], "Ge": [[4.19, 0.61, 2.13], [7.93, 2.4, 6.08], [4.28, 5.77, 6.86], [9.67, 7.6, 8.72], [1.17, 5.27, 1.09]], "O": [[7.55, 2.1, 7.87], [3.93, 7.39, 7.63], [7.46, 4.2, 9.17], [9.7, 2.41, 5.58], [10.07, 9.04, 2.8], [4.78, 0.13, 0.57], [5.91, 8.77, 6.25], [2.1, 4.47, 2.31], [1.99, 0.57, 9.35], [8.89, 7.1, 5.05], [4.43, 4.68, 3.16], [4.11, 3.85, 0.48], [5.15, 2.25, 2.34], [1.07, 7.02, 1.4], [3.36, 6.21, 5.31], [8.61, 2.33, 10.04], [7.75, 0.79, 2.64], [8.33, 8.31, 7.68], [4.62, 0.32, 7.91], [0.16, 0.97, 0.92], [3.47, 2.7, 8.16], [6.59, 2.7, 4.85], [0.23, 9.59, 5.71], [2.87, 8.42, 9.88], [1.96, 5.29, 9.68], [2.62, 9.55, 2.21], [8.69, 7.81, 0.08], [5.72, 7.24, 3.53], [0.34, 4.93, 6.25], [4.66, 4.12, 6.1], [9.68, 4.6, 3.78], [9.81, 0.71, 7.97], [8.57, 6.68, 2.46], [6.08, 6.13, 6.48], [7.43, 8.94, 3.95], [2.96, 6.98, 3.23], [1.51, 7.7, 4.91], [2.79, 1.8, 2.17], [6.12, 2.46, 9.73], [7.9, 3.15, 2.39], [0.48, 3.31, 8.87], [4.72, 5.35, 8.83], [7.05, 8.9, 1.64], [1.99, 1.75, 6.49], [7.1, 10.1, 9.17], [3.77, 8.56, 5.04], [9.67, 4.63, 1.09], [2.66, 4.88, 7.41], [6.04, 7.67, 9.06], [0.57, 8.86, 9.5], [9.62, 5.79, 8.81], [6.46, 5.23, 1.35], [5.18, 0.06, 3.47], [7.24, 5.3, 4.07], [7.9, 4.23, 6.26], [4.23, 6.91, 1.05], [0.29, 1.93, 3.12], [0.88, 7.24, 7.56], [2.53, 9.51, 7.18], [2.25, 3.7, 4.74], [7.93, 0.62, 6.01]]}}, "density": {"method": "The volume that VASP's r²SCAN+rVV10 gave after the learned potential's quench.", "known_error": "It was 4% from the measured density (root mean square) in 45 oxide glasses and dense films.", "g_per_cm3": 3.48}, "thermal_conductivity": {"method": "Calculated by the harmonic theory of Allen and Feldman, in r²SCAN+rVV10 without spin, by our plane-wave PAW DFT code. That relaxed the cell's atoms again at its volume, to 0.003 eV/Å, and found its force constants by perturbation theory, at 500 eV and Γ. They were interpolated to 4×4×4 wavevectors, with the long-ranged forces of the Born charges. A mode's diffusivity sums its couplings to the others by the heat flux, and we gave that sum's delta function a Gaussian's standard deviation of 1.6 meV, which is four spacings of the lower half of the modes. The modes have Bose–Einstein statistics, and the structure is frozen at every temperature. Anharmonicity, the long free paths of sound waves, any electrons' heat and a film's interfaces are left out.", "known_error": "It usually reads low, and it failed its check on films. For about 55 bulk oxide glasses at room temperature, it gave a median 0.8 of the measured value, and 0.65 to 1.1 for eight in ten. About a quarter of those were measured as diffusivities, which we multiplied by our own heat capacities. For 19 oxide and nitride films the median was 0.8 too, but that range was 0.5 to 1.6, and it predicted the changes between one laboratory's films no better than assuming none. In–Zn and In–Ga–Zn oxides read 0.45 to 0.75, and no oxide of Hf or Zr could be checked. Other temperatures are nearly unchecked, and the cold values can be much lower still, as Si₃N₄'s was at 100 K.", "at_300_k_w_per_m_k": 1.31, "along_x_y_and_z_at_300_k_w_per_m_k": [1.26, 1.4, 1.29], "by_temperature_w_per_m_k": {"100 K": 0.516, "150 K": 0.803, "200 K": 1.02, "250 K": 1.19, "300 K": 1.31, "400 K": 1.47, "500 K": 1.57, "600 K": 1.63}}, "dielectric_response": {"method": "Perturbation theory in r²SCAN+rVV10 by our DFT code, on a shifted 2×2×2 mesh, with the ions' part from the harmonic modes at Γ. One soft mode can dominate that part in a cell.", "known_error": "These weren't themselves checked against measurements. In 356 oxide cells both constants were a median 2% above those of a method in VASP, whose static constant erred by about 25% against measured oxides. That one was 1.6 to 1.8 times too high for five of nine films with much La or Zr, and only 0.4 to 0.6 of the four highest measured constants, those of Nb₂O₅, SrTa₂O₆, LaLuO₃ and a bismuth borate.", "electronic_dielectric_constant": 2.91, "static_dielectric_constant": 9.01, "mean_born_charges_e": {"Al": 2.84, "B": 2.39, "Ge": 3.48, "O": -1.84}}, "run_times": ["r²SCAN+rVV10 relaxation, perturbation theory with a field and Allen–Feldman sums in our DFT code (100 atoms): 359 s on 16 vCPUs (AMD EPYC)."]}